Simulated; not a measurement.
{"formula": "K2CuPdF6", "space_group": "I4/mmm", "property": "effective masses", "method": {"name": "r²SCAN without spin–orbit coupling or phonons, as the bare bands' conductivity masses, averaged over each edge's carriers at 300 K", "program": "The DFT code and BoltzTraP2 26.3.1", "known_error": "We have no test on magnets, whose masses depend strongly on the functional."}, "notes": ["A carrier's mass is the harmonic mean over directions.", "The distance to the next band is the least at one k-point, among the states within 0.1 eV of the edge.", "The moments are held in their order, which a real crystal may have lost at 300 K. Another order, even of nearly the same energy, can halve or double a heavy mass.", "The remaining notes are on the crystal's structure and ground state.", "r²SCAN can choose the wrong magnetic order, or give one to a crystal that really has none."], "caution": "Some of these results are doubtful; see the notes after them.", "structure": {"cell": {"a": 5.753, "c": 8.621}, "sites": [["K", "4d", 0, 0.5, 0.25], ["Cu", "2a", 0, 0, 0], ["Pd", "2b", 0, 0, 0.5], ["F", "4e", 0, 0, 0.2532], ["F", "8h", 0.2356, 0.2356, 0]], "relaxed_in": "r²SCAN", "starting_structure": "a calculated one, made by putting other elements into a structure from the Materials Project or the Crystallography Open Database and relaxing it with the learned potential PET-OMat"}, "values": {"electron_mass_mₑ": 2.5, "electron_masses_by_direction_mₑ": {"in the ab plane": 1.7, "along c": 15}, "electron_density_of_states_mass_mₑ": 6.3, "effective_density_of_conduction_states_at_300_K_per_cm3": 4e+20, "distance_to_the_next_conduction_band_of_its_spin_eV": 0.21, "hole_mass_mₑ": 1.2, "hole_masses_by_direction_mₑ": {"in the ab plane": 3.2, "along c": 0.56}, "hole_density_of_states_mass_mₑ": 1.8, "effective_density_of_valence_states_at_300_K_per_cm3": 6.1e+19, "distance_to_the_next_valence_band_of_its_spin_eV": 0.52}, "ground_state": {"method": "r²SCAN", "program": "dft", "energy_above_hull_meV_per_atom": 7, "magnetic_order": "antiferromagnetic"}, "notes_on_the_results": {"notes": ["The gap of these bands, 0.91 eV, is well under HSE06's, 3.27, but HSE06 can overstate the gaps of such compounds, so either may be the nearer.", "The magnetic cell is twice as large as the crystal's primitive cell. That folds the bands, so the next band can be the same one, brought from another wavevector.", "The remaining notes are on the crystal's structure and ground state.", "Against the structure on which the magnetic orders were first compared, the lowest one's relaxation strains the crystal by up to 3.1% and shifts atoms by up to 0.08 Å.", "The starting and relaxed structures are both distorted forms of one more symmetric crystal, but about different axes of it. The given structure, and any values by direction, are those of one domain of that distortion. A mixture of domains, or warmth, could average the distortion out.", "Without a U, the gap in r²SCAN of a compound with moments on an open d shell can be several times too narrow."]}, "run_times": {"this_property": ["r²SCAN single point with band energies, 5 runs (20 atoms, 300 k-points, spin-polarised): from 15 s (bands at 42 k-points) to 80 s (bands at 320 k-points) on 16 vCPUs, summing to 3.4 min.", "BoltzTraP2, band interpolation and Boltzmann transport (20 atoms, 8 bands, 510 irreducible k-points): 8 s on 4 vCPUs (Intel Xeon).", "Together these used 54 vCPU-minutes."]}}